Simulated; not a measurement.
{"formula": "La5RhSb2", "space_group": "Pnma", "property": "relaxed structure and formation energy", "method": {"name": "r²SCAN+rVV10", "program": "dft"}, "notes": ["DFT took every step of the relaxation. No distortion of lower symmetry was looked for, except any that an order of spins or orbitals brings, so the crystal may be unstable against one.", "The values with spin–orbit coupling rest on a further run, with no atom moved and the spins started along c. All the others leave it out.", "The hull is built from a list of measured and predicted phases of these elements, in the same method. Most of those were relaxed by a learned potential and then loosely by DFT, which in a few left the potential's cell as it was.", "In our tests the cohesive energies of 22 transition metals missed by 0.4 eV per atom on average, and a compound carries its elements' errors in proportion.", "The states at the Fermi level are averaged over about 0.1 eV.", "A label such as La1 counts that element's sites, in the structure's order.", "The formation energy is relative to double hcp La, fcc Rh and rhombohedral Sb.", "Our list of phases has no other structure of this formula, so none was compared."], "caution": "Some of these results are doubtful; see the notes after them.", "structure": {"cell": {"a": 12.843, "b": 9.219, "c": 8.346}, "sites": [["La", "4c", 0.003, 0.25, 0.0435], ["La", "4c", 0.1991, 0.25, 0.6261], ["La", "4c", 0.2955, 0.25, 0.1499], ["La", "8d", 0.0641, 0.538, 0.3127], ["Rh", "4c", 0.0136, 0.25, 0.4273], ["Sb", "8d", 0.1734, 0.0064, 0.9231]], "relaxed_in": "r²SCAN+rVV10", "before_relaxation": {"source": "a calculated one from the Alexandria database", "space_group": "Pnma", "cell": {"a": 12.891, "b": 9.258, "c": 8.381}, "sites": [["La", "4c", 0.0026, 0.25, 0.0424], ["La", "4c", 0.1988, 0.25, 0.627], ["La", "4c", 0.2948, 0.25, 0.1521], ["La", "8d", 0.0652, 0.5394, 0.3125], ["Rh", "4c", 0.0139, 0.25, 0.4254], ["Sb", "8d", 0.1734, 0.0069, 0.924]]}}, "values": {"formation_energy_eV_per_atom": -1.039, "energy_above_hull_meV_per_atom": 0, "cohesive_energy_eV_per_atom": 5.11, "band_gap_eV": 0.0, "states_at_fermi_level_per_eV_per_atom": 0.79, "unenhanced_sommerfeld_coefficient_mJ_per_K2_per_mol_of_atoms": 1.87, "density_g_per_cm3": 7.0, "volume_Å3_per_atom": 30.88, "magnetic_order": "ferromagnetic", "kind_of_order_is_decided_in_this_method": false, "net_moment_μB_per_formula_unit": 0.2, "formation_energy_with_spin_orbit_eV_per_atom": -1.04, "band_gap_with_spin_orbit_eV": 0.0, "states_at_fermi_level_with_spin_orbit_per_eV_per_atom": 0.79, "dimensions_of_bonding": 3, "is_polar": false, "nearest_neighbours_Å": {"La–Rh": 2.87, "La–Sb": 3.29}, "neighbours": {"La1": "1 Rh at 3.21 Å, 4 Sb at 3.29 Å and 6 La at 3.57 to 3.86 Å", "La2": "1 Rh at 2.90 Å, 4 Sb (2 at 3.34 and 2 at 3.36 Å) and 4 La at 3.94 Å", "La3": "1 Rh at 2.87 Å, 4 Sb (2 at 3.31 and 2 at 3.33 Å) and 4 La (1 at 3.69, 1 at 3.86 and 2 at 3.87 Å)", "La4": "2 Rh at 2.90 and 3.09 Å (106° apart), 3 Sb (1 at 3.51, 1 at 3.56 and 1 at 3.64 Å) and 7 La at 3.57 to 3.94 Å", "Rh": "7 La at 2.87 to 3.21 Å", "Sb": "9 La at 3.29 to 3.64 Å"}, "lowest_mixture_of_other_formulas": [{"formula": "La3RhSb", "space_group": "Pnma", "share_of_atoms": 0.625, "formation_energy_eV_per_atom": -0.986, "structure_is_from": "Alexandria"}, {"formula": "La2Sb", "space_group": "I4/mmm", "share_of_atoms": 0.375, "formation_energy_eV_per_atom": -1.091, "structure_is_from": "the Materials Project"}], "energy_above_that_mixture_meV_per_atom": -14}, "notes_on_the_results": {"notes": ["Started from a learned potential's guess instead, DFT ends with 20 of the 32 atoms over 0.15 Å from the places that are given, by up to 0.63 Å for Rh, in a cell that is strained by up to 3%, and with other spins. That is 20 meV higher for all 32 atoms together.", "The magnetic order is undecided, since a rougher run with opposed spins, which are slight within the atomic spheres, ended near or below parallel spins and wasn't followed up. DFT often gives a metal weak moments that the real one lacks, so this one's may not be real."], "on_the_method": {"known_error": "On compounds with a large volume per atom in our tests, it missed measured formation enthalpies by 0.06 eV per atom and volumes by 1.7% on average. Its competing phases and elements may have used any of our builds. Put on one zero, their energies agreed within 0.13 meV per atom in nine of ten, but about one magnetic run in fifty ended in another state."}}, "run_times": {"relaxation_and_ground_state": ["The learned potential PET-MAD, first guess at the structure, which DFT may not use (32 atoms): 22 s on 4 vCPUs (AMD EPYC).", "r²SCAN+rVV10 single point, 15 runs (spin-polarised): from 25 s (32 atoms, 36 k-points, light settings) to 8.9 min (64 atoms, 24 k-points, light settings) on 16 vCPUs, summing to 33 min.", "r²SCAN+rVV10 single point, 11 runs (32 atoms): from 38 s (36 k-points, light settings) to 15 min (96 k-points, spin-polarised) on 4 vCPUs (Intel Xeon 6975P-C), summing to 50 min.", "r²SCAN+rVV10 single point (32 atoms, 36 k-points, spin-polarised, light settings): 5 s on one H100 GPU.", "r²SCAN+rVV10 relaxation, 6 runs (32 atoms): from 61 s (54 k-points, 6 steps) to 4.3 min (54 k-points, spin-polarised, 5 steps) on 16 vCPUs, summing to 14 min.", "r²SCAN+rVV10 single point with band energies (32 atoms, 96 k-points, bands at 78 k-points, spin-polarised): 13 s on one H100 GPU.", "r²SCAN+rVV10 single point with density of states (32 atoms, 24 k-points, 192-point k-mesh for the density of states, spin-polarised): 9 s on one H100 GPU.", "r²SCAN+rVV10+SOC single point with density of states (32 atoms, 24 k-points, 192-point k-mesh for the density of states): 25 s on one H100 GPU.", "Together these used 16 vCPU-hours and 52 s of an H100."]}}